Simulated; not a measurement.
{"formula": "Zr3NiPd3As4", "space_group": "Pm", "property": "electric field gradients and quadrupole couplings", "method": {"name": "r²SCAN", "program": "our DFT code", "known_error": "In our tests on 74 crystals, 83 quadrupole couplings of various elements lay typically 10% from the measured ones, and within 25% four times in five, though small ones can be far off."}, "notes": ["The gradients are for atoms at rest. Vzz is the tensor's principal value of largest size. A coupling is the size of eQVzz/h, for the isotope's tabulated quadrupole moment Q (Stone, IAEA, INDC(NDS)-0833, 2021). A site's number counts its element's sites in the structure's order.", "The gradient at Ni is less sure than the known error says. In our repeats of gradients over 0.3 × 10²¹ V/m² that passed our other checks, our DFT code's and VASP's sizes differed by over a quarter at 17 of 48 sites of Ni and 12 of 44 of Ir, against 4% of all others."], "caution": "Some of these results are doubtful; see the notes after them.", "structure": {"cell": {"a": 6.604, "b": 3.902, "c": 7.593, "beta": 90.37}, "sites": [["Zr", "1a", 0, 0, 0], ["Zr", "1a", 0.4951, 0, 0.8688], ["Zr", "1b", 0.5673, 0.5, 0.4898], ["Ni", "1b", 0.6633, 0.5, 0.1232], ["Pd", "1a", 0.4045, 0, 0.2401], ["Pd", "1a", 0.8814, 0, 0.6126], ["Pd", "1b", 0.1794, 0.5, 0.7362], ["As", "1a", 0.2789, 0, 0.5508], ["As", "1a", 0.7927, 0, 0.2916], ["As", "1b", 0.2811, 0.5, 0.0623], ["As", "1b", 0.78, 0.5, 0.8192]], "relaxed_in": "r²SCAN", "starting_structure": "a calculated one from the Open Quantum Materials Database"}, "values": {"sites": {"Zr1": {"Vzz_1e21_V_per_m2": -2.9, "asymmetry": 0.52, "isotope": "91Zr", "quadrupole_coupling_size_MHz": 12.4, "highest_NQR_line_MHz": 3.54}, "Zr2": {"Vzz_1e21_V_per_m2": -2.59, "asymmetry": 0.04, "isotope": "91Zr", "quadrupole_coupling_size_MHz": 11.0, "highest_NQR_line_MHz": 3.31}, "Zr3": {"Vzz_1e21_V_per_m2": 5.04, "asymmetry": 0.6, "isotope": "91Zr", "quadrupole_coupling_size_MHz": 21.4, "highest_NQR_line_MHz": 6.07}, "Ni": {"Vzz_1e21_V_per_m2": 4.08, "asymmetry": 0.33, "isotope": "61Ni", "quadrupole_coupling_size_MHz": 16.0, "highest_NQR_line_MHz": 8.13}, "Pd1": {"Vzz_1e21_V_per_m2": null}, "Pd2": {"Vzz_1e21_V_per_m2": null}, "Pd3": {"Vzz_1e21_V_per_m2": null}, "As1": {"Vzz_1e21_V_per_m2": 2.55, "asymmetry": 0.71, "Vzz_axis": "towards a neighbouring Pd", "isotope": "75As", "quadrupole_coupling_size_MHz": 19.2, "highest_NQR_line_MHz": 10.4}, "As2": {"Vzz_1e21_V_per_m2": -14.0, "asymmetry": 0.86, "Vzz_axis": "towards a neighbouring Zr", "isotope": "75As", "quadrupole_coupling_size_MHz": 105, "highest_NQR_line_MHz": 58.8}, "As3": {"Vzz_1e21_V_per_m2": 12.1, "asymmetry": 0.2, "Vzz_axis": "towards a neighbouring Pd", "isotope": "75As", "quadrupole_coupling_size_MHz": 90.7, "highest_NQR_line_MHz": 45.7}, "As4": {"Vzz_1e21_V_per_m2": 7.63, "asymmetry": 0.25, "Vzz_axis": "at 14° to its shortest bond (to Ni)", "isotope": "75As", "quadrupole_coupling_size_MHz": 57.4, "highest_NQR_line_MHz": 29.0}}}, "ground_state": {"method": "r²SCAN", "program": "our DFT code", "energy_above_hull_meV_per_atom": 19, "magnetic_order": "none"}, "notes_on_the_results": {"notes": ["In 10²¹ V/m², Vzz comes out as −3.13 (asymmetry 0.13) at Pd1, −3.7 (asymmetry 0.60) at Pd2 and +2.43 (asymmetry 0.66) at Pd3. That isn't given as a value, since it's what is left of large parts that cancel, on which our codes have disagreed.", "By Löwdin's projections, As2's p orbital along the axis of Vzz holds 1.34 electrons, and the two across it 1.23 each on average; As3's p orbital along the axis of Vzz holds 1.21 electrons, and the two across it 1.32 each on average; As4's p orbital along the axis of Vzz holds 1.28 electrons, and the two across it 1.31 each on average. These counts move charge from anions to cations, so they compare only between sites with like neighbours, and to about 0.03 electron. In our tests an imbalance of under 0.2 electron followed the gradient poorly.", "At Zr1, Zr2, Zr3 and Ni, a coarser mesh of k-points may change the gradient by up to a quarter, or by 0.04 × 10²¹ V/m² where it is small.", "Where the asymmetry is near 1, Vzz's sign and axis say little."]}, "run_times": {"this_property": ["Our DFT code, r²SCAN single point with electric field gradients, 2 runs (11 atoms): 22 s (450 k-points) and 43 s (924 k-points) on 16 vCPUs (AMD EPYC).", "Our DFT code, r²SCAN single point (11 atoms, 450 k-points): 35 s on 16 vCPUs (AMD EPYC).", "Together these used 27 vCPU-minutes."]}}